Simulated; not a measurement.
{"formula": "K6Na3GaSb4", "space_group": "P6_3/mmc", "property": "point defect", "of": {"defect": "Sb vacancy", "site": ["Sb", "2a", 0, 0, 0]}, "method": {"name": "HSE06 supercell at one k-point, with the atoms held where r²SCAN+rVV10 left them after a search in PBEsol, and corrected for its size", "program": "VASP 6.6.1, with our DFT code for the band gap and the permittivities, and pydefect 0.10.1 for the correction", "known_error": "Seven anion vacancies' levels were 0.5 eV from measured ones on average."}, "notes": ["Charges from +3 to −3 were calculated, in a supercell of 56 atoms whose images lie 10.1 Å apart. There, at one mean-value k-point, away from Γ, VASP relaxed 19 defect structures with PBEsol, and then, with r²SCAN+rVV10, the best at each charge that the defect held. A relaxation stops, often at its first step in the second functional, once it is predicted to gain under 4 meV more in the first or 8 meV in the second, and that gain is counted. One that runs out of steps may have up to 50 meV left. The size correction (after Kumagai and Oba) uses a static permittivity of 9.8 to 12.2 by axis. Of two sites it is on the one that is lowest at a charge of +3, by 0.17 eV in PBEsol. Its other charges were started only there, and on another site its levels may differ.", "A shallow level's depth isn't the hybrid's own, since the model takes its mass and permittivity from the study in r²SCAN.", "The remaining notes are on the crystal's structure and ground state.", "Without spin–orbit coupling, a narrow gap in r²SCAN+rVV10 of a compound of Sb, Te, Hg or Tl can be too wide as well as too narrow."], "caution": "Some of these results are doubtful; see the notes after them.", "structure": {"cell": {"a": 10.103, "c": 10.422}, "sites": [["K", "12k", 0.208, 0.416, 0.5384], ["Na", "6h", 0.1153, 0.2306, 0.25], ["Ga", "2c", "1/3", "2/3", 0.25], ["Sb", "2a", 0, 0, 0], ["Sb", "6h", 0.482, 0.964, 0.25]], "relaxed_in": "r²SCAN+rVV10", "starting_structure": "a calculated one from the Materials Project"}, "values": {"host_band_gap_eV": 1.38, "further_charges_may_be_stable": true}, "ground_state": {"method": "r²SCAN+rVV10", "program": "our DFT code", "energy_above_hull_meV_per_atom": 0, "magnetic_order": "none"}, "notes_on_the_results": {"notes": ["VASP then ran HSE06 on six of the defect's structures and on the perfect cell, with the atoms held. Those are the states that were stable in r²SCAN or might become so, and the hybrid hasn't tested any other charge. The valence-band top is the perfect cell's highest level, moved by r²SCAN's step from its k-point to the true top, and the gap of 1.4 eV is HSE06's by our DFT code. These values leave out spin–orbit coupling, which narrows the ground state's gap by 0.07 eV.", "As the Fermi level rises through the gap, the defect's charge seems to go from +3 to +2, then +1, then 0. (+3/+2) lies 0.12 eV above the valence-band top and 1.26 eV below the conduction-band bottom. (+2/+1) lies 0.74 eV above the valence-band top and 0.64 eV below the conduction-band bottom. (+1/0) is shallow: no deeper state of its electron was found, and a hydrogen-like model with a calculated band mass of 0.28 free-electron masses binds it by roughly 0.03 eV. No negative state was found to be stable in the gap (though the crossing (+1/−1) lies only 0.22 eV inside the conduction band).", "Counting from the valence-band top, the study from r²SCAN+rVV10's energies, in the same gap, has (+3/+2) at 0.02 eV; (+2/+1) at 0.69 eV; (+1/0) shallow, about 0.03 eV from the conduction-band bottom by a hydrogen-like model.", "At a charge of +3, its 6 nearest Na (at first 3.30 Å away) move about 0.4 Å outwards, and its 6 nearest K (at first 3.66 Å away) move about 0.1 Å outwards. At a charge of +2, with one unpaired electron and 72% of the atoms' spin on two Sb and six K, its 6 nearest Na (at first 3.30 Å away) move about 0.3 Å outwards, and its 6 nearest K (at first 3.66 Å away) move about 0.05 Å outwards. At a charge of +1, its 6 nearest Na (at first 3.30 Å away) move about 0.15 Å outwards, and its 6 nearest K (at first 3.66 Å away) move about 0.05 Å outwards.", "That near the valence-band top, and at so high a charge, (+3/+2) may not lie in the gap at all, given the error of the correction for the cell's size. No search was made for a distortion that traps its electron on the host's atoms, and one so light is taken to stay free.", "The study in r²SCAN has these doubts, which the hybrid hasn't tested. A separate search, for the crystal's doping limits, found this defect lower, with a formation energy at the valence-band top of 0.51 eV at a charge of +1, 3.28 eV at −1 and 6.57 eV at −3, though perhaps on another site. So a stable charge or a level may be missing or wrong here."]}, "run_times": {"this_property": ["Our DFT code, r²SCAN single point (28 atoms, 3×3×3 k-mesh): 24 s on 4 vCPUs (AMD EPYC).", "Our DFT code, r²SCAN single point (28 atoms, 4×4×4 k-mesh): 7 s on 16 vCPUs (AMD EPYC).", "Our DFT code, r²SCAN single point with band energies, 3 runs (28 atoms, 3×3×3 k-mesh): from 12 s (bands at 6 k-points) to 18 s (bands at 18 k-points) on 16 vCPUs (AMD EPYC), summing to 45 s.", "Our DFT code, r²SCAN single point with band energies (28 atoms, 3×3×3 k-mesh, bands at 4 k-points): 36 s on 4 vCPUs (AMD EPYC).", "Our DFT code, HSE06 single point with band energies (28 atoms, 2×2×2 k-mesh, bands at 1 k-point): 2.2 min on 32 vCPUs (AMD EPYC).", "Our DFT code, r²SCAN DFPT Γ-point phonons, permittivity and Born charges with their ground state (28 atoms, 3×3×3 k-mesh, 4×4×4 k-mesh for the density and further k-points of its own for the field's response): 5.2 min on 16 vCPUs (AMD EPYC).", "pydefect, finite-size charge corrections, 28 runs: 2 to 3 s each on 4 vCPUs, summing to 64 s.", "Its runs, timed or not, include those on the perfect crystal, and the semilocal search for the defect's structures."]}}